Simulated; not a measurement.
{"formula": "Ca4PtGe3", "space_group": "Pmm2", "property": "optical response and colour of a metal", "method": {"name": "r²SCAN", "program": "dft", "known_error": "In our tests on 21 metals, its reflectance near 633 nm missed the measured one by 4 percentage points in the median, but by 19 to 28 in copper, TiN and AuAl₂, and in an earlier test by 38 in VN."}, "notes": ["The spectrum is that of independent particles, without local fields or spin–orbit coupling. The free electrons' damping isn't calculated, but taken as 0.1 eV. The transitions between bands are smeared by 0.1 eV, and their lifetimes, which would smooth peaks and dips, are left out.", "A reflectance is a flat surface's at normal incidence, and the colour is that of its mirror reflection in daylight. They and ε are means over polarisations. The film is free-standing and has that mean ε, and the sunlight is AM1.5G. The sphere is far smaller than the wavelength, and a value for a range is a mean over photon energy. The dip is the lowest clear local minimum from 390 to 750 nm, and its place is only rough.", "The lowest plasmon is taken as the first energy at which ε₁ rises through zero with an ε₂ under 2, or under 5 if that zero is sharp. The strongest peak of energy loss can lie far higher. Over 8 eV ε₁ often grazes zero, so the plasmon can be many eV wide, and another zero could have counted. Its energy hasn't been tested against measurement."], "values": {"unscreened_plasma_energy_of_free_electrons_eV": 3.02, "least_unscreened_plasma_energy_over_polarisations_eV": 1.51, "polarisation_of_plasmon_and_onset": "along a", "lowest_plasmon_eV": 12.66, "interband_onset_eV": null, "reflectance_percent": {"450 nm": 42, "550 nm": 44, "633 nm": 39, "650 nm": 39}, "permittivity_at_633_nm": {"ε1": 5.7, "ε2": 11}, "dip_in_reflectance": {"wavelength_nm": 740, "reflectance_percent": 37}, "interband_ε2": {"0.5 eV": 16, "0.75 eV": 18, "1 eV": 16, "1.25 eV": 14, "1.5 eV": 11, "2 eV": 11, "3 eV": 11, "5 eV": 7.0}, "colour_CIELAB": {"L*": 71, "a*": -3, "b*": 0, "C*": 3}, "sunlight_absorbed_by_an_opaque_piece_percent": 56, "daylight_through_a_10_nm_film_percent": 35, "width_of_hyperbolic_range_eV": 0.25, "absorption_of_a_small_sphere_in_water_um2_per_um3": {"400 to 700 nm": 15, "700 to 1350 nm": 7.6}, "mean_interband_ε2_from_800_to_2500_nm": 15}, "structure": {"cell": {"a": 4.068, "b": 4.528, "c": 10.699}, "sites": [["Ca", "1a", 0, 0, 0], ["Ca", "1b", 0, 0.5, 0.4879], ["Ca", "1c", 0.5, 0, 0.7125], ["Ca", "1d", 0.5, 0.5, 0.2145], ["Pt", "1a", 0, 0, 0.2889], ["Ge", "1b", 0, 0.5, 0.7756], ["Ge", "1c", 0.5, 0, 0.4197], ["Ge", "1d", 0.5, 0.5, 0.9246]], "relaxed_in": "r²SCAN", "starting_structure": "a calculated one from the Alexandria database"}, "ground_state": {"method": "r²SCAN", "program": "dft", "energy_above_hull_meV_per_atom": 54, "magnetic_order": "none"}, "notes_on_the_results": {"notes": ["The free electrons' plasma energy is 3.02 eV (4.3 along a, 2.5 along b and 1.5 along c). The plasmon is given for light polarised along a, where the crystal conducts best. That polarisation's ε₁ first rises through zero at 1.68 eV, but with an ε₂ of 13 that is too damped to count as a plasmon. The lowest zero that is sharp, or has little loss, is the plasmon at 12.66 eV.", "Up to 8 eV, the mean ε₂ of the transitions between bands has local peaks of 21 at 0.8 eV and 14 at 2.2 eV. For light polarised along a, the ε₂ of the transitions between bands is already over 1 at 0.3 eV, the lowest energy that is looked at, so no onset is given. A clear window, in which it stays under 1 just above the plasmon, is looked for only where the plasmon lies under 5 eV.", "At 633 nm, by axis, ε is 2.4 + 15i along a, 9.3 + 5.9i along b and 5.3 + 13i along c. Depending on the polarisation, it reflects 46% along a, 31% along b and 42% along c, a contrast of 16 points by the unrounded values.", "The absorption of a small sphere of it in water has no strong, clear peak between 0.5 and 5 eV, but rises to 71 μm² per μm³ by 5 eV. The sphere's plasmon needs ε₁ near −3.5 and a small ε₂.", "From 0.43 eV to 0.68 eV the crystal is hyperbolic: ε₁ is negative for one polarisation and positive for another, and in both larger in size than ε₂. The loss matters least at 0.51 eV, where ε is −45 + 39i along a, −23 + 17i along b and 17 + 12i along c. Its lower end is set by the positive ε₁, and just beyond it ε is 13 + 13i along c. Its upper end is set by the negative ε₁, and just beyond it ε is −8.5 + 8.8i along b."]}, "run_times": {"this_property": ["r²SCAN single point with independent-particle optics (8 atoms, 288 k-points, 144-point k-mesh for the optics, 132 bands, k·p interpolation between the k-points): 1.9 min on 4 vCPUs (AMD EPYC)."]}}